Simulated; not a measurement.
{"formula": "LaYO2(O2)", "space_group": "Cm", "property": "Raman spectrum", "method": {"name": "harmonic modes at Γ, from force constants, Born charges and Raman tensors by perturbation theory in r²SCAN, with Placzek's formula for a powder's areas at 532 nm and 300 K, off resonance", "program": "The DFT code, with our own scripts for the modes, their symmetries and their areas", "known_error": "In our tests on 40 insulators, half of 110 measured Raman lines were met within 1.4%, and nine in ten within 7%; the line of largest area was the one that is measured strongest in 8 of 10 crystals (whose spectra we took from memory), and no efficiency was set against a measured one."}, "notes": ["Strongest means of largest area. Widths aren't calculated, and a narrow line may stand taller.", "Only a few kinds of bond are examined in naming a mode's motion, so it may also stretch others.", "Polar modes are given at their transverse frequencies, with only the Raman area that is scattered within about 15 cm⁻¹ of those. Their longitudinal and oblique waves scatter at other frequencies, and are left out of the lines, the total and the shares.", "Stability away from Γ wasn't calculated.", "The remaining notes are on the crystal's structure and ground state.", "The gap in r²SCAN is typically 20 to 30% too narrow, by our tests."], "values": {"lines_allowed_by_symmetry": 15, "strongest_line_cm-1": 853, "strongest_line_percent_of_area": 57, "strongest_line_efficiency_1e-9_per_cm_per_sr": 590, "total_efficiency_1e-9_per_cm_per_sr": 1000, "lines": [{"frequency_cm-1": 118, "symmetry": "A′", "area_percent_of_strongest": 6, "kinetic_energy_and_motion": "Y 56%, La 41%"}, {"frequency_cm-1": 119, "symmetry": "A″", "area_percent_of_strongest": 5, "kinetic_energy_and_motion": "Y 54%, La 40%"}, {"frequency_cm-1": 209, "symmetry": "A′", "area_percent_of_strongest": 1, "kinetic_energy_and_motion": "O 80%; shifts O₂ groups"}, {"frequency_cm-1": 222, "symmetry": "A′", "area_percent_of_strongest": 6, "kinetic_energy_and_motion": "La 45%, O 28%, Y 27%; stretches La–O"}, {"frequency_cm-1": 228, "symmetry": "A″", "area_percent_of_strongest": 3, "kinetic_energy_and_motion": "O 85%; shifts O₂ groups"}, {"frequency_cm-1": 277, "symmetry": "A′", "area_percent_of_strongest": 1, "kinetic_energy_and_motion": "O 62%, Y 38%; stretches Y–O"}, {"frequency_cm-1": 315, "symmetry": "A″", "area_percent_of_strongest": 6, "kinetic_energy_and_motion": "O 93%; turns O₂ groups"}, {"frequency_cm-1": 318, "symmetry": "A′", "area_percent_of_strongest": 9, "kinetic_energy_and_motion": "O 99%; turns O₂ groups"}, {"frequency_cm-1": 369, "symmetry": "A′", "area_percent_of_strongest": 1, "kinetic_energy_and_motion": "O 94%; stretches La–O"}, {"frequency_cm-1": 370, "symmetry": "A″", "area_percent_of_strongest": "<1", "kinetic_energy_and_motion": "O 95%; stretches Y–O and La–O"}, {"frequency_cm-1": 404, "symmetry": "A′", "area_percent_of_strongest": 10, "kinetic_energy_and_motion": "O 97%; stretches Y–O and La–O"}, {"frequency_cm-1": 414, "symmetry": "A″", "area_percent_of_strongest": 16, "kinetic_energy_and_motion": "O 99%; stretches La–O and Y–O"}, {"frequency_cm-1": 429, "symmetry": "A′", "area_percent_of_strongest": 5, "kinetic_energy_and_motion": "O 95%; stretches La–O"}, {"frequency_cm-1": 449, "symmetry": "A′", "area_percent_of_strongest": 5, "kinetic_energy_and_motion": "O 99%; stretches Y–O"}, {"frequency_cm-1": 853, "symmetry": "A′", "area_percent_of_strongest": 100, "kinetic_energy_and_motion": "O 100%; stretches O–O"}], "optical_modes_by_where_symmetry_allows_them": {"Raman and infrared": "10A′ + 5A″"}, "mean_electronic_permittivity": 4.04}, "structure": {"cell": {"a": 6.66, "b": 3.981, "c": 6.462, "beta": 98.01}, "sites": [["La", "2a", 0, 0, 0], ["Y", "2a", 0.398, 0, 0.4614], ["O", "2a", 0.0522, 0, 0.387], ["O", "2a", 0.3546, 0, 0.1062], ["O", "2a", 0.624, 0, 0.7869], ["O", "2a", 0.7826, 0, 0.6462]], "relaxed_in": "r²SCAN", "starting_structure": "a calculated one from the Alexandria database"}, "ground_state": {"method": "r²SCAN", "program": "dft", "energy_above_hull_meV_per_atom": 28, "magnetic_order": "none"}, "notes_on_the_results": {"notes": ["In the vibration at 853 cm⁻¹, with the largest move of an atom taken as 0.1 Å, the first-order changes of length include +0.20 Å for O–O (1.49 Å long), −0.06 to +0.04 Å for Y–O (2.27 to 2.67 Å long, and changing most at 2.50) and −0.06 to +0.04 Å for La–O (2.36 to 2.68 Å long, and changing most at 2.62)."]}, "run_times": {"this_property": ["r²SCAN DFPT Γ-point phonons, permittivity and Born charges with their ground state (6 atoms, 108 k-points, further k-points of its own for the field's response): 40 s on 4 vCPUs (Intel Xeon Platinum 8259CL).", "r²SCAN DFPT Raman tensors and χ⁽²⁾ with their ground state (6 atoms, 48 k-points, 75-point k-mesh for the density and further k-points of its own for the field's response): 5 s on one H100 GPU.", "Together these used 2.7 vCPU-minutes and 5 s of an H100."]}}